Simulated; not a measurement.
{"formula": "Sr3SnO", "space_group": "Pm-3m", "property": "lattice thermal conductivity", "of": {"temperature_K": 600}, "method": {"name": "the phonons' Boltzmann equation with three-phonon, four-phonon and isotope scattering but none by electrons, and wave-like tunnelling between branches, on forces from r²SCAN+rVV10", "program": "The DFT code, phono3py 4.13 and FourPhonon 1.3, with our own scripts for the force constants"}, "notes": ["The crystal is taken as perfectly ordered, and any mixing of its elements on one kind of site, as in a solid solution, would usually lower the conductivity, and greatly if their masses differ widely.", "The conductivity is a mean over directions, for the perfect lattice as it is at 0 K, whether or not that survives to this temperature.", "The force constants were fitted to the forces in 74 randomly displaced supercells, without the long-range forces of Born charges, which need a gap.", "The strongest bonds set the cubic forces' share, which says little of a loosely held atom.", "The carriers' medians are weighted by the heat that each mode carries, and that of the free path needn't be the product of the other two. These medians follow whichever modes still carry the heat, so more scattering can raise them.", "Branches are counted from the lowest at each wavevector.", "The phonons' mesh has 2,197 wavevectors, and a listed mode's share of the heat is that of all its equivalent wavevectors together. The modes nearest Γ also stand for the longer waves that the mesh misses, so their shares, and those of the lowest frequencies, depend on the mesh. The four-phonon rates are sampled at random, so the lifetime and share of a mode that is scattered mostly that way can be far off.", "Tunnelling between branches is in the conductivity, and is left out of the shares of the heat and of the medians. Tunnelling isn't calculated again for any figure in grains, with one isotope or without four-phonon scattering.", "The grains' walls are taken to scatter every phonon.", "The heat capacity and the diffusivity too are the vibrations' alone.", "The supercells' electrons are smeared by 0.2 eV, which weakens any anomaly that comes from the Fermi surface.", "Wavevectors q are in the reciprocal axes of the conventional cell.", "The values leave out spin–orbit coupling."], "caution": "Some of these results are doubtful; see the notes after them.", "structure": {"cell": {"a": 5.122}, "sites": [["Sr", "3c", 0, 0.5, 0.5], ["Sn", "1a", 0, 0, 0], ["O", "1b", 0.5, 0.5, 0.5]], "relaxed_in": "r²SCAN+rVV10", "starting_structure": "a calculated one from the Materials Project"}, "values": {"conductivity_W_per_m_K": 1.8, "isotopically_pure_conductivity_W_per_m_K": 1.8, "conductivity_in_100_nm_grains_W_per_m_K": 1.6, "lattice_thermal_diffusivity_mm2_per_s": 1.2, "isochoric_heat_capacity_MJ_per_m3_K": 1.52, "heat_carriers": {"median_free_path_nm": 5.0, "median_speed_km_per_s": 2.2, "median_lifetime_ps": 2.8, "percent_of_heat_capacity_that_carries_half_the_heat": 3.8}, "frequency_below_which_heat_is_carried_cm-1": {"50%": 62, "90%": 145}, "percent_of_heat_by_frequency_cm-1": {"0 to 50": 37, "50 to 100": 39, "100 to 150": 15, "150 to 200": 3, "200 to 250": 0, "250 to 300": 3, "over 300": 3}, "percent_of_heat_by_branch": {"1": 16, "2": 25, "3": 28, "4": 3, "5": 1, "6": 2, "7 to 15": 25}, "modes_that_carry_the_most_heat": [{"branch": 3, "at": "q = (1/13, 1/13, 0)", "equivalent_wavevectors": 12, "frequency_cm-1": 32, "speed_km_per_s": 4.3, "lifetime_ps": 13, "percent_of_heat": 4.1}, {"branch": 3, "at": "q = (1/13, 0, 0)", "equivalent_wavevectors": 6, "frequency_cm-1": 22, "speed_km_per_s": 4.3, "lifetime_ps": 21, "percent_of_heat": 3.8}, {"branch": 1, "at": "q = (1/13, 0, 0)", "equivalent_wavevectors": 6, "frequency_cm-1": 15, "speed_km_per_s": 2.9, "lifetime_ps": 34, "percent_of_heat": 2.7}, {"branch": 2, "at": "q = (1/13, 0, 0)", "equivalent_wavevectors": 6, "frequency_cm-1": 15, "speed_km_per_s": 2.9, "lifetime_ps": 34, "percent_of_heat": 2.7}, {"branch": 2, "at": "q = (1/13, 1/13, 0)", "equivalent_wavevectors": 12, "frequency_cm-1": 21, "speed_km_per_s": 2.8, "lifetime_ps": 20, "percent_of_heat": 2.6}, {"branch": 3, "at": "q = (2/13, 1/13, 0)", "equivalent_wavevectors": 24, "frequency_cm-1": 49, "speed_km_per_s": 3.9, "lifetime_ps": 5.0, "percent_of_heat": 2.0}, {"branch": 3, "at": "q = (2/13, 1/13, 1/13)", "equivalent_wavevectors": 24, "frequency_cm-1": 53, "speed_km_per_s": 3.9, "lifetime_ps": 5.3, "percent_of_heat": 2.0}, {"branch": 1, "at": "q = (1/13, 1/13, 0)", "equivalent_wavevectors": 12, "frequency_cm-1": 19, "speed_km_per_s": 2.6, "lifetime_ps": 17, "percent_of_heat": 1.9}], "heat_capacity_weighted_anharmonic_linewidth_percent_of_frequency": 5.9, "cubic_forces_at_classical_thermal_displacements_percent_of_harmonic": 20, "four_phonon_percent_of_heat_carrying_phonons_scattering": 20, "tunnelling_percent_of_conductivity": 10}, "ground_state": {"method": "r²SCAN+rVV10", "program": "dft", "energy_above_hull_meV_per_atom": 0, "magnetic_order": "none"}, "notes_on_the_results": {"notes": ["In r²SCAN+rVV10 the crystal has no gap, or one of under 0.1 eV. Heat that electrons carry, which is most of a good metal's, is left out, and so is their scattering of phonons. In our test, InAs, InSb and black phosphorus, whose calculated gaps are under 0.1 eV, came within 13% of their measured conductivities. Cu, TiC and θ-TaN came within 15% of the lattice's part in published calculations that have that scattering, but W was 4 times as high. Al was about 2 to 3.5 times as high as published even without it.", "The conductivity would be 29% higher without four-phonon scattering, and 2% lower in the relaxation-time approximation.", "Our own correction for the longest sound waves, which phono3py's mesh samples poorly, gives 7% of the conductivity.", "At 600 K its phonons are strongly damped. Heat then also shifts their frequencies, which is left out, and can change the value by a third or more.", "A separate calculation of its harmonic spectrum, by frozen waves, found no imaginary mode at its own wavevectors.", "The remaining notes are on the crystal's structure and ground state.", "The ground state's bands, in r²SCAN+rVV10, touch or overlap only slightly, and that functional can close a real gap."], "on_the_method": {"known_error": "In our test of r²SCAN near 300 K on 7 crystals with such strongly damped phonons, it was typically a factor of 1.4 from the measured value, and mostly too low. None of those was a metal or a magnet, or held hydrogen."}}, "run_times": {"this_property": ["Drawing of randomly displaced supercells: 1 s on 4 vCPUs (Intel Xeon).", "r²SCAN+rVV10 single point, 78 runs: from 14 s (20 atoms, 3×3×3 k-mesh) to 1.8 min (30 atoms, 36 k-points) on 16 vCPUs, summing to 36 min.", "phono3py and FourPhonon, phonon Boltzmann transport with three-phonon scattering and randomly sampled four-phonon processes, after a fit of force constants to given forces (5 atoms, 2,197 three-phonon q-points): 78 s on 16 vCPUs (AMD EPYC).", "Together these used 9.9 vCPU-hours."]}}